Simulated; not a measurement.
{"formula": "Fe0.5Sn0.5Pt3", "space_group": "Pm-3m", "property": "random alloy", "of": {"alloy": "Fe1-xSnxPt3", "x": 0.5}, "method": {"name": "r²SCAN on a special quasirandom cell of 64 atoms, at 0 K and without the entropy of mixing", "program": "The DFT code, and icet 4.0 for the arrangement", "known_error": "We have no test on such alloys, and in our tests on eight alloys of two metals, the mixing energy missed the measured or fitted one by 17 meV per atom on average, and by 48 in Cu–Au."}, "notes": ["In our tests on metals, r²SCAN made strong magnets' moments 14% too large on average, and gave moments to many that have no magnetic order, which can also shift a mixing energy.", "The distances are means over each shared site's 12 nearest atoms.", "r²SCAN puts the magnetic metals Cr, Fe and Co too low in energy beside many of their compounds, so one that has been made can seem unstable, most of all where that element is among its competing phases. In our tests, the formation energies of CoSb, Co₂P, Zr₂Co, HfCo₂, FeGe, FeSi and Cr₃Si lay about 0.1 to 0.2 eV per atom above measured ones, but those of Pt's alloys with Cr or Fe (CrPt₃, FePt, FePt₃ and Fe₃Pt) lay about as far below. r²SCAN puts grey tin, the reference for Sn, about 0.1 eV per atom too far below white tin, the metal (against the real difference in Mehl et al., arXiv:2010.07168). So a metal's formation energy can be about 0.1 eV too high for each Sn atom, as our fit to measured intermetallics also finds, with a wide scatter. That changes its energy above the hull only where elemental Sn is a competing phase."], "values": {"mixing_energy_meV_per_atom": 13.4, "interaction_parameter_eV_per_shared_site": 0.215, "formation_energy_eV_per_atom": -0.332, "net_spin_moment_μB_per_atom": 0.0, "mean_sizes_of_spin_moments_in_atomic_spheres_μB": {"Fe": 3.67, "Pt": 0.07}, "density_g_per_cm3": 18.02, "volume_Å3_per_atom": 15.5, "volume_above_vegards_law_percent": 0.2, "mean_nearest_neighbour_distances_Å": {"Fe–Pt": 2.77, "Sn–Pt": 2.83}}, "structure": {"cell": {"a": 3.957}, "sites": [[{"Fe": 0.5, "Sn": 0.5}, "1a", 0, 0, 0], ["Pt", "3c", 0, 0.5, 0.5]], "relaxed_in": "r²SCAN", "starting_structure": "one between the relaxed FePt3 and Pt3Sn, both begun in the structure of FePt3, which is a measured one from the Crystallography Open Database"}, "ground_state": {"method": "r²SCAN", "program": "dft", "energy_above_hull_meV_per_atom": 13}, "notes_on_the_results": {"notes": ["The mixing energy takes the end members on the cell's own k-points, and would be 13.5 meV per atom with them on their usual meshes. In our tests on small cells of metals, the k-points left errors of up to 4 meV per atom in the mixing energy.", "The cell's spins were started in the antiferromagnetic order that was found for FePt3. No other start was tried, so a lower state may exist, and a real alloy's spins may be disordered. The mixing energy is taken from each end member's own lowest state, which for Pt3Sn has no moments.", "The structure is the supercell's average, in FePt3's symmetry, and the atoms lie up to 0.08 Å from its sites. A learned potential took the relaxation's first steps, and DFT finished it.", "The formation energy is relative to ferromagnetic bcc Fe, grey Sn and fcc Pt."]}, "run_times": {"this_property": ["r²SCAN single point, 9 runs: from 4 s (4 atoms, 686 k-points, light settings) to 11 s (8 atoms, 432 k-points, spin-polarised, light settings) on 4 vCPUs, summing to 79 s.", "r²SCAN single point, 3 runs (spin-polarised): from 13 s (16 atoms, 256 k-points, light settings) to 81 s (16 atoms, 864 k-points) on 16 vCPUs, summing to 2.0 min.", "r²SCAN relaxation (4 atoms, 686 k-points, spin-polarised, 5 steps): 7 s on 4 vCPUs (AMD EPYC).", "r²SCAN relaxation, 3 runs (spin-polarised, 5 steps): from 15 s (4 atoms, 3,456 k-points) to 44 s (8 atoms, 300 k-points) on 16 vCPUs, summing to 90 s.", "r²SCAN single point (4 atoms, 686 k-points, spin-polarised, light settings): 10 s on 4 vCPUs (AMD EPYC).", "r²SCAN single point with band energies (8 atoms, 1,728 k-points, bands at 175 k-points, spin-polarised): 30 s on 16 vCPUs (AMD EPYC).", "r²SCAN single point with density of states (8 atoms, 144 k-points, 1,152-point k-mesh for the density of states, spin-polarised): 19 s on 4 vCPUs (AMD EPYC).", "r²SCAN+SOC single point with density of states (8 atoms, 144 k-points, 1,152-point k-mesh for the density of states): 2.0 min on 16 vCPUs (Intel Xeon).", "The learned potential PET-MAD, first guess at the structure, which DFT may not use (4 atoms): 9 s on 4 vCPUs (AMD EPYC).", "r²SCAN single point, 6 runs: from 5 s (4 atoms, 686 k-points, light settings) to 29 s (8 atoms, 1,000 k-points, spin-polarised) on 4 vCPUs (AMD EPYC), summing to 61 s.", "r²SCAN single point (64 atoms, 5×5×5 k-mesh, spin-polarised): 10 min on 16 vCPUs (AMD EPYC).", "r²SCAN relaxation, 2 runs (4 atoms): 8 s (9×9×9 k-mesh, 5 steps) and 14 s (3,456 k-points, 4 steps) on 4 vCPUs (AMD EPYC).", "r²SCAN relaxation (64 atoms, 48 k-points, spin-polarised, 4 steps): 7.9 min on 16 vCPUs (AMD EPYC).", "r²SCAN single point with band energies (4 atoms, 686 k-points, bands at 140 k-points): 9 s on 4 vCPUs (AMD EPYC).", "The learned potential PET-OMat, relaxations of the shaken end members, with the choice of their supercell (64 atoms): 23 s on 4 vCPUs (AMD EPYC).", "icet and the learned potential PET-OMat, search for a special quasirandom structure, and its relaxation to start DFT from (64 atoms): 27 s on 4 vCPUs (AMD EPYC).", "Together these used 6.8 vCPU-hours.", "Of these, the runs added for a random alloy's supercell (methods run: r²SCAN, a learned potential) used 6.2 vCPU-hours.", "A calculation may also rest on runs that weren't added for it.", "Its runs, timed or not, include those on its pure end members."]}}